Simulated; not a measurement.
{"formula": "ZrZn5", "space_group": "Cmmm", "property": "relaxed structure and formation energy", "method": {"name": "r²SCAN", "program": "dft", "known_error": "On alloys and other crystals with few anions or none in our tests, it missed measured formation enthalpies by 0.05 eV per atom and volumes by 1.5% on average. Its competing phases and elements may have used any of our builds. Put on one zero, their energies agreed within 0.13 meV per atom in nine of ten, but about one magnetic run in fifty ended in another state."}, "notes": ["A learned potential took the relaxation's first steps, and DFT finished it. No distortion of lower symmetry was looked for, except any that an order of spins or orbitals brings, so the crystal may be unstable against one.", "The hull is built from a list of measured and predicted phases of these elements, in the same method. Most of those were relaxed by a learned potential and then loosely by DFT, which in a few left the potential's cell as it was.", "In our tests the cohesive energies of 22 transition metals missed by 0.4 eV per atom on average, and a compound carries its elements' errors in proportion.", "The states at the Fermi level are averaged over about 0.1 eV.", "A label such as Zn1 counts that element's sites, in the structure's order.", "The formation energy is relative to ω-Zr (lower in r²SCAN than its usual form) and hcp Zn."], "structure": {"cell": {"a": 4.026, "b": 11.308, "c": 4.122}, "sites": [["Zr", "2a", 0, 0, 0], ["Zn", "2c", 0.5, 0, 0.5], ["Zn", "4i", 0, 0.3185, 0], ["Zn", "4j", 0, 0.1671, 0.5]], "relaxed_in": "r²SCAN", "before_relaxation": {"source": "a calculated one from the Alexandria database", "space_group": "Cmmm", "cell": {"a": 4.08, "b": 11.472, "c": 4.156}, "sites": [["Zr", "2a", 0, 0, 0], ["Zn", "2c", 0.5, 0, 0.5], ["Zn", "4i", 0, 0.32, 0], ["Zn", "4j", 0, 0.1665, 0.5]]}}, "values": {"formation_energy_eV_per_atom": -0.192, "energy_above_hull_meV_per_atom": 61, "cohesive_energy_eV_per_atom": 2.37, "band_gap_eV": 0.0, "states_at_fermi_level_per_eV_per_atom": 0.34, "unenhanced_sommerfeld_coefficient_mJ_per_K2_per_mol_of_atoms": 0.81, "density_g_per_cm3": 7.4, "volume_Å3_per_atom": 15.64, "magnetic_order": "none", "dimensions_of_bonding": 3, "is_polar": false, "nearest_neighbours_Å": {"Zn–Zn": 2.54, "Zr–Zn": 2.8}, "neighbours": {"Zr": "12 Zn (4 at 2.80, 4 at 2.87 and 4 at 2.88 Å) [cuboctahedron]", "Zn1": "8 Zn (4 at 2.76 and 4 at 2.91 Å) and 4 Zr at 2.88 Å [cuboctahedron]", "Zn2": "10 Zn at 2.54 to 2.91 Å and 2 Zr at 2.87 Å [cuboctahedron]", "Zn3": "10 Zn at 2.68 to 2.89 Å and 2 Zr at 2.80 Å [cuboctahedron]"}, "lowest_mixture_of_other_formulas": [{"formula": "ZrZn4", "space_group": "Fm-3m", "share_of_atoms": 0.614, "formation_energy_eV_per_atom": -0.284, "structure_is_by_analogy": true}, {"formula": "Zr5Zn39", "space_group": "C2/m", "share_of_atoms": 0.386, "formation_energy_eV_per_atom": -0.203, "structure_is_from": "the Materials Project"}], "energy_above_that_mixture_meV_per_atom": 61}, "notes_on_the_results": {"notes": ["Another structure of this formula, one built by analogy with a form of ZrBe₅, in space group P6/mmm, lies 1 meV per atom below the crystal, which counts as a tie, and its volume is about 2% smaller.", "The relaxed crystal is itself among the listed phases, one from Alexandria.", "No lower state came from starting with parallel or opposed spins."]}, "run_times": {"relaxation_and_ground_state": ["The learned potential PET-MAD, first guess at the structure, which DFT may not use (6 atoms): 12 s on 4 vCPUs (AMD EPYC).", "r²SCAN single point, 10 runs: from 6 s (6 atoms, 120 k-points, spin-polarised) to 13 s (12 atoms, 210 k-points, spin-polarised, light settings) on 4 vCPUs, summing to 91 s.", "r²SCAN single point, 3 runs (12 atoms, spin-polarised, light settings): from 8 s (200 k-points) to 8 s (270 k-points) on 16 vCPUs (AMD EPYC), summing to 24 s.", "r²SCAN relaxation (6 atoms, 400 k-points, 5 steps): 11 s on 4 vCPUs (AMD EPYC).", "r²SCAN single point with band energies (6 atoms, 480 k-points, bands at 358 k-points): 6 s on 16 vCPUs (AMD EPYC).", "Together these used 16 vCPU-minutes."]}}